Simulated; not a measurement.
{"formula": "AgOCN", "space_group": "P2_1/m", "property": "band gap", "method": {"name": "HSE06, without phonons or spin–orbit coupling, but for the values that name the coupling", "program": "dft"}, "notes": ["HSE06's band edges were sought on its k-mesh, at points where the ground state's bands lie at or near their edges, and where its own levels pointed to a narrower gap. So a place that symmetry doesn't fix is usually taken from those bands, and is only rough.", "Coordinates of k are in the reciprocal axes of the conventional cell."], "caution": "The crystal's structure or ground state is in some doubt; see the notes after the results.", "values": {"band_gap_eV": 4.45, "gap_type": "indirect", "valence_top_at": "near k = (0.37, 0, −0.22)", "conduction_bottom_at": "Γ", "least_direct_gap_eV": 4.6, "least_direct_gap_at": "Γ", "band_gap_with_spin_orbit_eV": 4.43}, "structure": {"cell": {"a": 3.275, "b": 6.113, "c": 5.605, "beta": 86.42}, "sites": [["Ag", "2a", 0, 0, 0], ["C", "2e", 0.3187, 0.25, 0.4239], ["O", "2e", 0.4404, 0.25, 0.6192], ["N", "2e", 0.2046, 0.25, 0.2248]], "relaxed_in": "r²SCAN+rVV10", "starting_structure": "a measured one from the Crystallography Open Database"}, "ground_state": {"method": "r²SCAN+rVV10", "program": "dft", "energy_above_hull_meV_per_atom": 241, "band_gap_eV": 3.31, "magnetic_order": "none"}, "notes_on_the_results": {"notes": ["The gap with spin–orbit coupling is HSE06's, less the 0.02 eV that the coupling takes from the gap in r²SCAN on this structure.", "The remaining notes are on the crystal's structure and ground state.", "Its volume ends 6% smaller than in the measured structure from which it began. The calculation leaves out thermal and zero-point expansion.", "Learned potentials relaxed some other structures of this formula and put them higher, and DFT didn't calculate them, so one may still be lower."], "on_the_method": {"known_error": "In our tests on crystals other than halides to which it gave 4 to 6 eV, HSE06 missed 14 measured band gaps by 0.4 eV on average, nearly always too narrow, and 28 edges of absorption by as much, either way."}}, "run_times": {"this_property": ["HSE06 single point with band energies (8 atoms, 54 k-points, bands at 1 k-point): 20 s on 16 vCPUs (AMD EPYC).", "r²SCAN single point, 2 runs (8 atoms): 6 s (84 k-points) and 11 s (330 k-points) on 4 vCPUs (Intel Xeon).", "r²SCAN single point with band energies, 2 runs (8 atoms, 84 k-points): 3 s (bands at 21 k-points) and 12 s (bands at 175 k-points) on 4 vCPUs.", "r²SCAN+SOC single point with band energies (8 atoms, 84 k-points, with a search for the band edges): 75 s on 16 vCPUs (Intel Xeon).", "Together these used 27 vCPU-minutes.", "Of these, the runs added for a study of the band edges with spin–orbit coupling used 22 vCPU-minutes."]}}